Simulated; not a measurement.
{"formula": "HfC", "space_group": "Fm-3m", "property": "phonon spectrum", "method": {"name": "harmonic phonons by finite displacements in r²SCAN", "program": "The DFT code for the forces and phonopy 4.13 for the interpolation, with our own scripts for the force constants and sums", "known_error": "In our tests on crystals that r²SCAN makes metals without moments, the entropy at 298 K was typically 2% from the measured one and at worst 13% too low (13 crystals), the highest optical frequency at Γ, without any longitudinal shift, typically 4% and at worst 14% (14), and the zone's boundary wasn't tested."}, "notes": ["The force constants are from frozen waves at 8 distinct wavevectors, on a superlattice that is at least 13 Å across.", "The electrons are smeared by 0.15 eV, which weakens any anomaly that comes from the Fermi surface.", "The sums over the modes are given whether or not the crystal survives to each temperature, and leave out anharmonicity, thermal expansion and the electrons' part.", "The k-points can move a metal's low modes far: in our tests a denser mesh raised one by half in one metal, and made a large imaginary one real in another.", "An instability that the Fermi surface causes between the calculated wavevectors could be missed, as could a weak one to a uniform strain.", "The Debye temperature is that of a Debye spectrum with the same mean frequency, and can lie far from the usual one, which rests on the sound waves.", "The dispersion's lines are in the reciprocal axes of the conventional cell, and run from Γ up to the wave that doubles the primitive cell. A point with * is interpolated, which is least sure for the lowest branches, and can make a real mode imaginary.", "The values leave out spin–orbit coupling."], "structure": {"cell": {"a": 4.641}, "sites": [["Hf", "4a", 0, 0, 0], ["C", "4b", 0.5, 0.5, 0.5]], "relaxed_in": "r²SCAN", "starting_structure": "a calculated one from the Materials Project"}, "values": {"has_imaginary_modes": false, "highest_frequency_cm-1": 706, "optical_frequencies_at_gamma_cm-1": [421, 421, 421], "frequencies_at_zone_boundary_cm-1": {"L": [131, 131, 245, 552, 552, 706], "X": [150, 150, 194, 488, 488, 589]}, "dispersion_cm-1": {"(ζ, 0, 0)": {"ζ = 0": [0, 0, 0, 421, 421, 421], "ζ = 1/4*": [69, 69, 102, 438, 438, 525], "ζ = 1/2": [114, 114, 161, 462, 462, 632], "ζ = 3/4*": [142, 142, 189, 480, 480, 621], "ζ = 1": [150, 150, 194, 488, 488, 589]}, "(ζ, ζ, 0)": {"ζ = 0": [0, 0, 0, 421, 421, 421], "ζ = 1/4*": [86, 93, 139, 461, 480, 577], "ζ = 1/2": [128, 150, 209, 533, 562, 670], "ζ = 3/4*": [148, 184, 193, 531, 576, 619], "ζ = 1": [150, 150, 194, 488, 488, 589]}, "(ζ, ζ, ζ)": {"ζ = 0": [0, 0, 0, 421, 421, 421], "ζ = 1/8*": [60, 60, 96, 441, 441, 501], "ζ = 1/4": [100, 100, 170, 490, 490, 627], "ζ = 3/8*": [123, 123, 223, 535, 535, 693], "ζ = 1/2": [131, 131, 245, 552, 552, 706]}}, "density_of_states": {"bin_width_cm-1": 40, "percent_of_modes": [0, 1, 6, 22, 13, 8, 0, 0, 0, 0, 0, 3, 8, 14, 10, 5, 8, 2]}, "mean_frequency_cm-1": 362, "mean_frequency_by_element_cm-1": {"Hf": 160, "C": 564}, "debye_temperature_of_the_mean_frequency_K": 695, "widest_gap_cm-1": 176, "branch_groups": [{"branches": 3, "range_cm-1": [0, 245], "kinetic_energy_percent": {"Hf": 99}}, {"branches": 3, "range_cm-1": [421, 706], "kinetic_energy_percent": {"C": 99}}], "zero_point_energy_meV_per_atom": 67.3, "vibrational_free_energy_meV_per_atom": {"50 K": 67, "100 K": 66, "200 K": 56, "298 K": 39, "600 K": -48, "1000 K": -219}, "vibrational_entropy_J_per_K_mol_atoms": {"50 K": 1.1, "100 K": 5.1, "200 K": 13.2, "298 K": 19.9, "600 K": 34.7, "1000 K": 46.9}, "isochoric_heat_capacity_J_per_K_mol_atoms": {"50 K": 3.2, "100 K": 8.5, "200 K": 14.9, "298 K": 18.8, "600 K": 23.0, "1000 K": 24.2}, "isochoric_specific_heat_at_298_K_J_per_g_K": 0.197, "mean_on_site_force_constant_N_per_m": {"Hf": 292, "C": 229}, "rms_displacement_along_one_axis_at_298_K_Å": {"Hf": 0.046, "C": 0.058}, "rms_displacement_along_one_axis_at_0_K_Å": {"Hf": 0.025, "C": 0.051}}, "measured": ["The measured heat capacity is 19.05 J/(K·mol of atoms), at 298 K (quoted by Ushakov et al., Materials, 2019).", "The measured standard entropy is 20.05 J/(K·mol of atoms), at 298 K (quoted by Ushakov et al., Materials, 2019).", "A measured heat capacity is at constant pressure, and so tends to lie above one at constant volume. It also includes any share of the spins and of the conduction electrons.", "A measured entropy includes any share of the spins and of the conduction electrons, and what expansion adds, which a value at a fixed volume leaves out.", "Measured: Debye temperature 552 K (NaCl type, from elastic constants).", "Measured: Debye temperature 461 K (NaCl type, 298 K, diffraction, X-ray Debye-Waller factors).", "Measured: heat capacity 34.43 J/(mol K) (298 K).", "Measured: heat capacity 37.28 J/(mol K), or 18.64 J/(K·mol of atoms) (295.35 K, zone-refined).", "Measured: heat capacity 36.2 J/(mol K), or 18.1 J/(K·mol of atoms) (ceramic).", "Measured: standard entropy 41.21 J/(mol K) (298 K).", "Measured: standard entropy 9.85 cal/(mol K), or 20.6 J/(K·mol of atoms) (298 K).", "Measured: standard entropy 40.1 J/(mol K) (298 K)."], "ground_state": {"method": "r²SCAN", "program": "dft", "energy_above_hull_meV_per_atom": 0, "magnetic_order": "none"}, "notes_on_the_results": {"notes": ["The zone's boundary is listed only where a wave doubles the cell. The softest mode there has 100% of its kinetic energy on Hf, and moves the atoms mostly across the wavevector. Hf moves furthest."]}, "run_times": {"this_property": ["r²SCAN single point (2 atoms, 24×24×24 k-mesh): 8 s on 4 vCPUs (AMD EPYC).", "r²SCAN single point, 11 runs: from 20 s (2 atoms, 24×24×24 k-mesh) to 1.9 min (8 atoms, 3,456 k-points) on 16 vCPUs, summing to 9.7 min.", "phonopy, phonon spectrum and thermal properties from given force constants (2 atoms): 2 s on 4 vCPUs (Intel Xeon).", "phonopy, phonon density of states from given force constants (2 atoms): 2 s on 4 vCPUs (Intel Xeon).", "phonopy, phonon dispersion from given force constants (2 atoms): 1 s on 4 vCPUs (Intel Xeon).", "Together these used 2.6 vCPU-hours."]}}